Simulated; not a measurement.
{"formula": "Na3PS4", "space_group": "I-43m", "property": "refractive index and optical absorption", "method": {"name": "r²SCAN by independent particles, moved to HSE06's gap, without excitons, local fields, phonons or spin–orbit coupling", "program": "dft", "known_error": "In our tests on 54 crystals with direct gaps over 1.2 eV, it missed the refractive index measured below the gap by 3% on average, while Abbe numbers were about a quarter too high, and absorption near the edge was often only half the measured."}, "notes": ["The onsets share the error of HSE06's gap. In our tests on 150 semiconductors to which it gave 1 to 4 eV, HSE06 missed the measured gap by 0.3 eV on average, and was up to about 1 eV too narrow in ionic ones.", "The remaining notes are on the crystal's structure and ground state.", "The gap in r²SCAN is typically 20 to 30% too narrow, by our tests."], "structure": {"cell": {"a": 6.977}, "sites": [["Na", "6b", 0, 0.5, 0.5], ["P", "2a", 0, 0, 0], ["S", "8c", 0.1705, 0.1705, 0.1705]], "relaxed_in": "r²SCAN", "starting_structure": "a calculated one from the Open Quantum Materials Database"}, "values": {"refractive_index_at_long_wavelengths": 2.04, "electronic_permittivity": 4.16, "refractive_index_at_589_nm": 2.1, "abbe_number": 23, "onset_of_direct_absorption_at_1_per_μm_eV": 4.45, "onset_above_band_gap_eV": 1.05, "onset_of_direct_absorption_at_10_per_μm_eV": 5.31, "direct_absorption_at_589_nm_per_μm": 0, "efficiency_of_an_ideal_solar_cell_0.5_μm_thick_by_direct_absorption_percent": 0.0}, "ground_state": {"method": "r²SCAN", "program": "dft", "energy_above_hull_meV_per_atom": 6, "magnetic_order": "none"}, "notes_on_the_results": {"notes": ["Every transition is moved up by 0.70 eV, which makes the least direct gap 3.39 eV, as in HSE06. That is also its band gap.", "The transition across r²SCAN's least direct gap, at H, is forbidden or nearly so: its Kane energy 2|p|²/m is under 0.01 eV. The first transition at that point whose mean Kane energy is 1 eV or more lies 2.07 eV higher.", "Direct absorption that is under 1 per μm, but can still matter in a thick piece, begins at the least direct gap of 3.39 eV.", "Up to 10 eV, the mean ε₂, smoothed, has 5 peaks, of which the lowest in energy and the most prominent are 7.9 at 5.7 eV, 7.3 at 7.0 eV, 8.6 at 8.7 eV and 7.1 at 9.7 eV.", "The remaining notes are on the crystal's structure and ground state.", "The crystal lies 6 meV per atom above another structure of this formula, a measured one (COD 7229732) in space group P-42_1c."]}, "run_times": {"this_property": ["HSE06 single point (8 atoms, 4×4×4 k-mesh): 8 s on 16 vCPUs (AMD EPYC).", "r²SCAN single point with independent-particle optics, 2 runs (8 atoms, 5×5×5 k-mesh): 6 s (1 k-point for the optics, 16 empty bands) and 22 s (33 empty bands) on 4 vCPUs (AMD EPYC).", "Together these used 4.0 vCPU-minutes."]}}